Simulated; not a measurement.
{"formula": "LaAl2", "space_group": "Imma", "property": "optical response and colour of a metal", "method": {"name": "r²SCAN", "program": "dft", "known_error": "In our tests on 21 metals, its reflectance near 633 nm missed the measured one by 4 percentage points in the median, but by 19 to 28 in copper, TiN and AuAl₂, and in an earlier test by 38 in VN."}, "notes": ["The spectrum is that of independent particles, without local fields or spin–orbit coupling. The free electrons' damping isn't calculated, but taken as 0.1 eV. The transitions between bands are smeared by 0.1 eV, and their lifetimes, which would smooth peaks and dips, are left out.", "A reflectance is a flat surface's at normal incidence, and the colour is that of its mirror reflection in daylight. They and ε are means over polarisations. The film is free-standing and has that mean ε, and the sunlight is AM1.5G. The sphere is far smaller than the wavelength, and a value for a range is a mean over photon energy.", "These are the figures of the magnetic order that is given, and can change much with that order. The plasma energy and colour can be far off if the moments are false. r²SCAN misplaces the f levels of La, so the transitions from or to them are unreliable.", "The lowest plasmon is taken as the first energy at which ε₁ rises through zero with an ε₂ under 2, or under 5 if that zero is sharp. The strongest peak of energy loss can lie far higher. Over 8 eV ε₁ often grazes zero, so the plasmon can be many eV wide, and another zero could have counted. Its energy hasn't been tested against measurement."], "caution": "The crystal's structure or ground state is in some doubt; see the notes after the results.", "structure": {"cell": {"a": 4.562, "b": 7.586, "c": 8.348}, "sites": [["La", "4e", 0, 0.25, 0.0541], ["Al", "8h", 0, 0.0603, 0.664]], "relaxed_in": "r²SCAN", "starting_structure": "a calculated one from the Alexandria database"}, "values": {"unscreened_plasma_energy_of_free_electrons_eV": 2.81, "least_unscreened_plasma_energy_over_polarisations_eV": 2.64, "polarisation_of_plasmon_and_onset": "along c", "lowest_plasmon_eV": 12.85, "interband_onset_eV": null, "reflectance_percent": {"450 nm": 58, "550 nm": 58, "633 nm": 56, "650 nm": 55}, "permittivity_at_633_nm": {"ε1": 4.2, "ε2": 26}, "interband_ε2": {"0.5 eV": 42, "0.75 eV": 38, "1 eV": 33, "1.25 eV": 31, "1.5 eV": 30, "2 eV": 27, "3 eV": 18, "5 eV": 8.7}, "colour_CIELAB": {"L*": 81, "a*": -2, "b*": -1, "C*": 2}, "sunlight_absorbed_by_an_opaque_piece_percent": 42, "daylight_through_a_10_nm_film_percent": 17, "width_of_hyperbolic_range_eV": 0.0, "absorption_of_a_small_sphere_in_water_um2_per_um3": {"400 to 700 nm": 12, "700 to 1350 nm": 4.3}, "mean_interband_ε2_from_800_to_2500_nm": 35}, "ground_state": {"method": "r²SCAN", "program": "dft", "energy_above_hull_meV_per_atom": 56, "magnetic_order": "ferromagnetic"}, "notes_on_the_results": {"notes": ["The free electrons' plasma energy is 2.81 eV (2.6 along a, 2.8 along b and 3.0 along c). The plasmon is given for light polarised along c, where the crystal conducts best. That polarisation's ε₁ first rises through zero at 0.40 eV, but with an ε₂ of 57 that is too damped to count as a plasmon. The lowest zero that is sharp, or has little loss, is the plasmon at 12.85 eV.", "Up to 8 eV, the mean ε₂ of the transitions between bands has a local peak of 8.8 at 5.0 eV. For light polarised along c, the ε₂ of the transitions between bands is already over 1 at 0.3 eV, the lowest energy that is looked at, so no onset is given. A clear window, in which it stays under 1 just above the plasmon, is looked for only where the plasmon lies under 5 eV.", "At 633 nm, depending on the polarisation, it reflects 53% along a, 54% along b and 59% along c, a contrast of 6 points.", "The absorption of a small sphere of it in water has no strong, clear peak between 0.5 and 5 eV, but rises to 61 μm² per μm³ by 5 eV. The sphere's plasmon needs ε₁ near −3.5 and a small ε₂.", "From 2.04 eV to 2.42 eV, ε₁ is negative for one polarisation and positive for another. But to count as hyperbolic it has to be larger in size than ε₂ in both, and no such range is 0.05 eV wide. Within that stretch it comes nearest at 2.15 eV, where ε is 2.9 + 25i along a, 3.0 + 24i along b and −3.8 + 30i along c.", "The remaining notes are on the crystal's structure and ground state.", "The crystal lies 56 meV per atom above another structure of this formula, one from the Materials Project in space group Fd-3m.", "DFT often gives a metal weak moments that the real one lacks, so this one's may not be real."]}, "run_times": {"this_property": ["r²SCAN single point with independent-particle optics (6 atoms, 648 k-points, 324-point k-mesh for the optics, 83 bands, k·p interpolation between the k-points, spin-polarised): 2.2 min on 16 vCPUs (Intel Xeon)."]}}